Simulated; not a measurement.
{"formula": "Na2NdHoO4", "space_group": "I-4m2", "property": "effective masses", "method": {"name": "r²SCAN without spin–orbit coupling or phonons, as the bare bands' conductivity masses, averaged over each edge's carriers at 300 K", "program": "Our DFT code and BoltzTraP2 26.3.1", "known_error": "We have no test with 4f electrons in the core, and in our tests against HSE06 with spin–orbit coupling, r²SCAN's mean masses were 8% off for the electrons of 12 semiconductors and 13% off for the holes of nine, which were mostly too light."}, "notes": ["A carrier's mass is the harmonic mean over directions.", "The distance to the next band is the least at one k-point, among the states within 0.1 eV of the edge.", "Real 4f levels, which are left out, can lie within the gap, and then take the place of a band edge.", "Coordinates of k are in the reciprocal axes of the conventional cell.", "The remaining notes are on the crystal's structure and ground state.", "Nd and Ho are calculated as trivalent, with their 4f electrons held in the core, so those moments and levels are left out. Their PAW files are pslibrary's, regenerated with an added f projector that was set by agreement with VASP.", "The gap in r²SCAN is usually too narrow, but the 4f levels that are left out, above all Pr's and Tb's, can really lie inside a wide gap, and make the real one narrower still."], "values": {"electron_mass_mₑ": 0.41, "electron_masses_by_direction_mₑ": {"in the ab plane": 0.46, "along c": 0.34}, "electron_density_of_states_mass_mₑ": 0.41, "effective_density_of_conduction_states_at_300_K_per_cm3": 6.5e+18, "conduction_bottom_at": "Γ", "distance_to_the_next_conduction_band_eV": 0.2, "hole_mass_mₑ": 1.0, "hole_masses_by_direction_mₑ": {"in the ab plane": 0.7, "along c": 20}, "hole_density_of_states_mass_mₑ": 5.1, "effective_density_of_valence_states_at_300_K_per_cm3": 2.9e+20, "valence_top_at": "zone-boundary point k = (0, 0, 1)", "distance_to_the_next_valence_band_eV": 0.0}, "structure": {"cell": {"a": 4.653, "c": 10.6}, "sites": [["Na", "2a", 0, 0, 0], ["Na", "2c", 0, 0.5, 0.25], ["Nd", "2b", 0, 0, 0.5], ["Ho", "2d", 0, 0.5, 0.75], ["O", "4e", 0, 0, 0.2711], ["O", "4f", 0, 0.5, 0.5379]], "relaxed_in": "r²SCAN", "starting_structure": "a calculated one from the Open Quantum Materials Database"}, "ground_state": {"method": "r²SCAN", "program": "our DFT code", "energy_above_hull_meV_per_atom": 12, "magnetic_order_without_4f_moments": "none"}, "notes_on_the_results": {"notes": ["Two bands meet at the valence top, to within 5 meV."]}, "run_times": {"this_property": ["Our DFT code, r²SCAN single point with band energies, 5 runs (8 atoms, 75 k-points): from 10 s (bands at 250 k-points) to 30 s (bands at 248 k-points) on 4 vCPUs, summing to 82 s.", "Our DFT code, r²SCAN single point with band energies, 2 runs (8 atoms, 75 k-points, bands at 320 k-points): 6 to 21 s each on 16 vCPUs.", "BoltzTraP2, band interpolation and Boltzmann transport (8 atoms, 7 bands, 774 irreducible k-points): 36 s on 4 vCPUs (AMD EPYC).", "Together these used 15 vCPU-minutes."]}}